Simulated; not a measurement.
{"formula": "C10H10N8Ni", "space_group": "P-1", "property": "refractive index and optical absorption", "method": {"name": "r²SCAN+rVV10 by independent particles, moved to HSE06's gap, without excitons, local fields, phonons or spin–orbit coupling", "program": "dft", "known_error": "We have no test on magnets, and in our tests on 54 other crystals with direct gaps over 1.2 eV, it missed the refractive index measured below the gap by 3% on average."}, "notes": ["In a magnet one shift for all transitions is crude, and those within an ion's own shell, which colour many such crystals, are missing. Local fields would lower the index and the absorption most for light polarised perpendicular to its chains.", "HSE06 can open a false gap in a magnetic chalcogenide, pnictide or intermetallic compound of V, Cr, Fe, Co or Ni that is really a metal, or make a real gap far too wide: in one of our tests three times the measured one.", "The onsets share the error of HSE06's gap. In our tests on 44 magnetic insulators of 3d metals, HSE06 missed the measured gap, mostly an edge of absorption, by 0.7 eV on average, and was usually too wide.", "The remaining notes are on the crystal's structure and ground state.", "r²SCAN makes azides too stable beside N₂. So an azide can seem stable though the real one would release energy by giving off N₂.", "Without a U, the gap in r²SCAN+rVV10 of a compound with moments on an open d shell can be several times too narrow.", "r²SCAN+rVV10 can choose the wrong magnetic order, or give one to a crystal that really has none."], "values": {"refractive_index_at_long_wavelengths": 1.82, "electronic_permittivity": 3.33, "refractive_index_at_589_nm": 1.88, "refractive_index_at_589_nm_by_polarisation": {"at 39° from a": 1.67, "at 53° from b": 1.89, "at 16° from c": 2.05}, "birefringence_at_long_wavelengths": 0.354, "birefringence_at_589_nm": 0.383, "abbe_number": 21, "onset_of_direct_absorption_at_1_per_μm_eV": 3.6, "onset_above_band_gap_eV": 0.03, "onset_of_direct_absorption_at_10_per_μm_eV": 4.23, "direct_absorption_at_589_nm_per_μm": 0, "efficiency_of_an_ideal_solar_cell_0.5_μm_thick_by_direct_absorption_percent": 0.5}, "structure": {"cell": {"a": 7.963, "b": 8.867, "c": 10.142, "alpha": 83.84, "beta": 66.42, "gamma": 65.16}, "sites": [["Ni", "2i", 0.1994, 0.0194, 0.4759], ["C", "2i", 0.0787, 0.4448, 0.2254], ["C", "2i", 0.0875, 0.3361, 0.3337], ["C", "2i", 0.1686, 0.3795, 0.0835], ["C", "2i", 0.1957, 0.9397, 0.7744], ["C", "2i", 0.2519, 0.8445, 0.8794], ["C", "2i", 0.2607, 0.2077, 0.0556], ["C", "2i", 0.2649, 0.1079, 0.1704], ["C", "2i", 0.3277, 0.7068, 0.6237], ["C", "2i", 0.3532, 0.6728, 0.8526], ["C", "2i", 0.3878, 0.6027, 0.7232], ["N", "2i", 0.1097, 0.8594, 0.4115], ["N", "2i", 0.181, 0.1703, 0.3072], ["N", "2i", 0.1945, 0.7846, 0.2957], ["N", "2i", 0.2363, 0.8732, 0.6467], ["N", "2i", 0.2578, 0.1928, 0.5549], ["N", "2i", 0.279, 0.7113, 0.1842], ["N", "2i", 0.3803, 0.1588, 0.6027], ["N", "2i", 0.5001, 0.872, 0.3469], ["H", "2i", 0.0035, 0.5777, 0.2535], ["H", "2i", 0.0189, 0.381, 0.4461], ["H", "2i", 0.1168, 0.0742, 0.7912], ["H", "2i", 0.1672, 0.4607, -0.0042], ["H", "2i", 0.2178, 0.9036, 0.9804], ["H", "2i", 0.33, 0.152, 0.9463], ["H", "2i", 0.3387, -0.0265, 0.1532], ["H", "2i", 0.3522, 0.6585, 0.5208], ["H", "2i", 0.4029, 0.5958, 0.9313], ["H", "2i", 0.4603, 0.4688, 0.7003]], "relaxed_in": "r²SCAN+rVV10", "starting_structure": "a measured one from the Crystallography Open Database"}, "ground_state": {"method": "r²SCAN+rVV10", "program": "dft", "energy_above_hull_meV_per_atom": 283, "magnetic_order": "antiferromagnetic"}, "notes_on_the_results": {"notes": ["Every transition is moved up by 1.27 eV, which makes the least direct gap 3.58 eV, as in HSE06. That is also its band gap, to within 0.02 eV.", "The transition across r²SCAN+rVV10's least direct gap is forbidden or nearly so: its Kane energy 2|p|²/m is under 0.01 eV. The first transition at that point whose mean Kane energy is 1 eV or more lies 2.34 eV higher.", "Some polarisation reaches 1 per μm at 3.58 eV, and at 4.05 eV all of them do, a spread of 0.46 eV. The first polarisation lies at 8° from a and the last at 20° from b, 85° apart. In between, the strongest absorption falls back to 0.23 per μm, at 3.75 eV.", "Up to 11 eV, the mean ε₂, smoothed, has peaks of 1.1 at 4.5 eV, 5.8 at 6.3 eV and 7.9 at 6.9 eV.", "The remaining notes are on the crystal's structure and ground state.", "Its volume ends 9% smaller and its cell's b ends 6% shorter than in the measured structure from which it began. The calculation leaves out thermal and zero-point expansion."]}, "run_times": {"this_property": ["HSE06 single point with band energies (116 atoms, 6 k-points, bands at 6 k-points, spin-polarised): 2.4 min on 32 vCPUs (AMD EPYC).", "r²SCAN+rVV10 single point with independent-particle optics (116 atoms, 40 k-points, 303 empty bands, spin-polarised): 1.8 h on 32 vCPUs (AMD EPYC).", "r²SCAN+rVV10 single point with independent-particle optics (116 atoms, 40 k-points, 1 k-point for the optics, 170 empty bands, spin-polarised): 11 min on 16 vCPUs (AMD EPYC).", "Together these used 61 vCPU-hours."]}}